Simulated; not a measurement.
{"formula": "CrPd9Sb2", "space_group": "P4/mmm", "property": "Mössbauer parameters", "of": {"nucleus": "121Sb"}, "method": {"name": "r²SCAN", "program": "dft", "known_error": "In our tests its isomer shifts missed 16 measured ones by 0.5 mm/s on average, and its quadrupole couplings missed 83 measured ones of various elements, three of them Sb's, by 10% in the median."}, "notes": ["The parameters are for atoms at rest. Velocities are for the γ ray of 37.13 keV. The coupling is eQVzz, for the ground level's tabulated quadrupole moment Q of −543 mb (Stone, IAEA, INDC(NDS)-0833, 2021).", "The hyperfine field rests on the calculated magnetic order, leaves out its orbital and dipolar parts, and isn't given as a value. At Sb in Pd₂MnSb it was 15% too large (Phys. Rev. C 13, OSTI 7362589).", "The isomer shift is against InSb, from the density at the nucleus by a straight line that is fitted to the measured shifts of 16 sites. In our tests that line put InSb itself at +0.47 mm/s, and not at zero. How well it ranks similar crystals hasn't been tested.", "Spin–orbit coupling is left out, which can move the gradients at and beside Sb. In our tests it moved some heavy elements' by next to nothing, and Bi's in Bi₂Se₃ by over half.", "The gradients are those of the magnetic state, whose order, uneven filling of the orbitals or slight distortion can give a site a gradient or an asymmetry that the structure's symmetry forbids.", "The remaining notes are on the crystal's structure and ground state.", "r²SCAN puts the magnetic metals Cr, Fe and Co too low in energy beside many of their compounds, so one that has been made can seem unstable, most of all where that element is among its competing phases.", "r²SCAN can give a metal moments that are too large, or that the real one lacks, and can choose the wrong order."], "values": {"sites": {"Sb": {"isomer_shift_mm_per_s": 0.57, "quadrupole_coupling_mm_per_s": 0.4, "Vzz_1e21_V_per_m2": -0.9, "asymmetry": 0, "Vzz_axis": "along c", "contact_hyperfine_field_T": null}}}, "structure": {"cell": {"a": 3.982, "c": 11.934}, "sites": [["Cr", "1a", 0, 0, 0], ["Pd", "1c", 0.5, 0.5, 0], ["Pd", "2e", 0, 0.5, 0.5], ["Pd", "2h", 0.5, 0.5, 0.3339], ["Pd", "4i", 0, 0.5, 0.1621], ["Sb", "2g", 0, 0, 0.3243]], "relaxed_in": "r²SCAN", "starting_structure": "a calculated one from the Alexandria database"}, "ground_state": {"method": "r²SCAN", "program": "dft", "energy_above_hull_meV_per_atom": 34, "magnetic_order": "antiferromagnetic"}, "notes_on_the_results": {"notes": ["At Sb the calculation gives a contact hyperfine field of size 18.8 T.", "By Löwdin's projections, Sb's valence shell holds 1.62 s and 3.11 p electrons, of which the p orbital along the axis of Vzz holds 1.05 electrons, and the two across it 1.03 each on average. These counts move charge from anions to cations, so they compare only between sites with like neighbours, and to about 0.03 electron. In our tests an imbalance of under 0.2 electron followed the gradient poorly. In a few test crystals an s electron was worth about −19 mm/s of shift, and a p electron +1."]}, "run_times": {"this_property": ["r²SCAN single point with electric field gradients, 2 runs (24 atoms, spin-polarised): 2.0 min (294 k-points) and 2.1 min (486 k-points) on 16 vCPUs (AMD EPYC).", "r²SCAN single point (24 atoms, 294 k-points, spin-polarised): 1.8 min on 16 vCPUs (AMD EPYC).", "Together these used 96 vCPU-minutes."]}}